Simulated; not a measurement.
{"formula": "Sr3Fe2WO9", "space_group": "C2/m", "property": "surface energy and band edges", "of": {"face": "(0 0 1)", "termination": "half a plane of Fe2O2, with O at 0.19 Å beneath it as cut"}, "method": {"name": "r²SCAN+U (U = 2.5 eV on Fe and 3 eV on W) on a slab, with HSE06 for the band edges that are marked so", "program": "dft", "known_error": "Magnets with a gap are untested, and on ten faces of other crystals ionisation energies were on average 0.8 eV too low in r²SCAN and 0.4 eV off in HSE06, and up to 1.7 and 1.1 too low. No slab in those tests had a U."}, "notes": ["The slab was started in the crystal's magnetic order, and no other was tried at the face.", "The band edges are the crystal's own, and leave out the face's states in the gap.", "The moments are sizes, for each element's outermost atoms, however deep those lie. Each is within a sphere whose radius is about 0.4 of its atom's shortest bond, so a change in that bond at the face changes the value by that alone.", "The cut leaves half of one plane on each side, and a face that ends in a whole plane can have very different values.", "The cut breaks 28.6 Sr–O (2.60 to 3.10 Å) and 8.6 Fe–O (1.99 to 2.09 Å) bonds per nm², for the two new faces together.", "With a U, the d or f electrons at a face may have several states, and no other was sought.", "The slab is bare and stoichiometric. A learned potential (PET-OMat) chose its cut and starting positions, from which r²SCAN+U relaxed it, with its middle held. A reconstruction may have been missed.", "The values leave out spin–orbit coupling.", "The remaining notes are on the crystal's structure and ground state.", "In our tests on oxides, the gap in r²SCAN with a U missed measured ones by 0.5 eV on average, and was about as often too wide as too narrow.", "r²SCAN+U can choose the wrong magnetic order, or give one to a crystal that really has none."], "values": {"surface_energy_J_per_m2": 1.18, "ionisation_energy_eV": 5.12, "electron_affinity_eV": 3.16, "ionisation_energy_hse06_eV": 5.75, "electron_affinity_hse06_eV": 2.95, "gap_at_face_eV": 1.23, "filled_surface_states_above_valence_top_eV": 0.58, "empty_surface_states_below_conduction_bottom_eV": 0.17, "tensile_surface_stress_averaged_over_directions_N_per_m": 0.9, "outer_atoms_move_out_from_slab_middle_A": {"Fe": -0.2, "O": 0.09}, "moment_within_spheres_of_topmost_atoms_μB": {"Fe": 3.67}, "their_moment_within_spheres_in_the_crystal_μB": {"Fe": 3.91}}, "structure": {"cell": {"a": 17.591, "b": 7.945, "c": 5.555, "beta": 108.25}, "sites": [["Sr", "4g", 0, 0.233, 0], ["Sr", "8j", 0.159, 0.2408, 0.657], ["Fe", "2c", 0, 0, 0.5], ["Fe", "2d", 0, 0.5, 0.5], ["Fe", "4i", 0.1641, 0, 0.164], ["W", "4i", 0.3326, 0, 0.8348], ["O", "4h", 0, 0.2555, 0.5], ["O", "4i", 0.0778, 0, 0.3056], ["O", "4i", 0.0936, 0, 0.8237], ["O", "4i", 0.2419, 0, 0.5362], ["O", "4i", 0.2661, 0, 0.0486], ["O", "4i", 0.4014, 0, 0.6253], ["O", "4i", 0.4257, 0, 0.1282], ["O", "8j", 0.1694, 0.2585, 0.169]], "relaxed_in": "r²SCAN+U (U = 2.5 eV on Fe and 3 eV on W)", "starting_structure": "a guess, made by putting other elements into another crystal's structure, and relaxing or resizing it with learned potentials", "slab": {"atoms": 180, "thickness_A": 15.8, "surface_cell": {"a": 7.95, "b": 17.59, "gamma": 90.0}}}, "ground_state": {"method": "r²SCAN+U", "program": "dft", "energy_above_hull_meV_per_atom": 0, "magnetic_order": "antiferromagnetic"}, "run_times": {"this_property": ["The learned potential PET-OMat, first guess at the structure, which DFT may not use (60 atoms): 12 s on 4 vCPUs (AMD EPYC).", "The learned potential PET-OMat, screening and relaxations of candidate slabs, 7 runs: from 11 s (at most 96 atoms) to 25 min (at most 200 atoms, 11 faces) on 16 vCPUs, summing to 36 min.", "r²SCAN+U relaxation in a fixed cell, 6 runs (spin-polarised, cell with vacuum): from 2.3 min (60 atoms, 9 k-points, 7 steps) to 14 min (120 atoms, 3 k-points, 10 steps) on 16 vCPUs (Intel Xeon), summing to 49 min.", "r²SCAN+U single point, 14 runs (spin-polarised): from 13 s (60 atoms, 24 k-points) to 20 min (180 atoms, 6 k-points, cell with vacuum) on 16 vCPUs, summing to 76 min.", "r²SCAN+U single point (180 atoms, 28 k-points, spin-polarised, cell with vacuum): 27 min on 32 vCPUs (Intel Xeon).", "r²SCAN+U single point with band energies, 4 runs (spin-polarised): from 26 s (60 atoms, 12 k-points, bands at 1 k-point) to 38 min (180 atoms, 8 k-points, bands at 14 k-points, cell with vacuum) on 16 vCPUs, summing to 64 min.", "HSE06 single point with band energies (60 atoms, 8 k-points, bands at 3 k-points, spin-polarised): 1.7 min on 32 vCPUs (Intel Xeon).", "HSE06 single point, 3 runs (spin-polarised, cell with vacuum): from 6.4 min (60 atoms, 6 k-points) to 13 min (120 atoms, 2 k-points) on 16 vCPUs, summing to 29 min.", "Together these used 83 vCPU-hours.", "These runs were for 4 cuts of its faces together."]}}